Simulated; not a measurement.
{"material": "amorphous SiO₂/largely crystalline HfO₂ with an oxide layer of 75% Sn and 25% Ce", "family": "dipole layers between amorphous silica and largely crystalline hafnia", "design": {"dopant": "Sn", "codopant": "Ce", "share": 25}, "added_cations_1e14_per_cm2": {"Ce": 1.81, "Sn": 5.44}, "method": "Learned potentials made this structure. NEP89 quenched the two films, and PET-MAD relaxed them, and then, with every mass set to 25 u, melted the middle of the stack at 5000 K, held it at 3200 K for 4.5 ps, cooled it to 1400 K in 9 ps and then to 100 K, and relaxed it. r²SCAN at 500 eV (PAW, Γ point, dipole correction) then relaxed it for up to 12 steps, towards 0.12 eV/Å. Atoms tagged 0 stayed where the potentials put them, and those tagged 2 moved as one body. The undoped stacks' and crystalline oxides' values were calculated beforehand in the DFT code, with the same PAW files. A threshold shift is the vacuum step of a blank, which is the same stack with a layer of HfO₂, less this stack's.", "check_against_measurements": "This method missed its check: for six elements, differences between mean shifts were 0.32 V off, where 0.25 was allowed and predicting no change gives 0.44. That supports a large change's direction, and not its size. The other quantities are unchecked. No measured shift was compared for Ce. No measured shift was compared for Sn.", "limits": "There is no silicon channel, gate metal or fixed charge, and the layer was put at the interface by hand. The potentials have no explicit long-range electrostatics. PET-MAD's energies favour large dipoles more than r²SCAN's do, so it probably exaggerates differences between layers. The slab's free faces can set its gap. The melt's height is fixed by an assumed volume for each oxide, which the added thickness mostly repeats.", "note": "This is one small glass. Its step scatters from glass to glass by 0.6 to 1.2 V, depending on the layer, so only the mean of many is a prediction. A state's shares are as the DFT code divides it among the atoms, and another division would give other shares.", "zero_of_the_shifts": "The blank only adds HfO₂ to HfO₂, which should shift nothing, yet its vacuum step lies 0.26 ± 0.05 V from that of the stack with no layer, for an unknown cause. So the zero of these shifts is unsure by about that much, and those from the blank were mostly more negative than the measured ones. This layer's mean shift is negative from the blank and positive from the stack with no layer, so the calculation doesn't show which way it moves a threshold.", "threshold_shift_of_all_cells_V": {"mean": -0.17, "standard_error": 0.061, "cells": 120, "mean_from_the_stack_with_no_layer": 0.108}, "left_out_of_the_mean_because": "the gap was under 0.2 eV", "r2SCAN": {"vacuum_step_hafnia_less_silica_eV": -1.512, "slab_gap_eV": 0.036, "highest_filled_state_shares": {"O": 0.7, "Si": 0.01, "Hf": 0.01, "Sn": 0.27, "Ce": 0.0}, "lowest_empty_state_shares": {"O": 0.81, "Si": 0.01, "Hf": 0.03, "Sn": 0.15, "Ce": 0.01}, "threshold_shift_V": 0.097, "largest_force_left_eV_per_angstrom": 0.109, "dopants": {"Ce": {"effective_coordination_number": 4.76, "oxygen_bond_angstrom": 2.195, "share_of_its_oxygens_on_Si": 0.18, "share_of_its_oxygens_on_Hf": 0.82}, "Sn": {"effective_coordination_number": 4.43, "oxygen_bond_angstrom": 2.028, "share_of_its_oxygens_on_Si": 0.46, "share_of_its_oxygens_on_Hf": 0.62}}, "Si_O_Si_bridges": 38, "oxygens_on_one_Si": 20, "O_O_bonds": 0}, "structure_from_the_learned_potentials": {"cell_angstrom": [10.5, 10.5, 29.0], "elements": "O O O O O Si Si O Si Si Si O Si Si O O O Si O Si Si O O Si Si Si O O O O O Si O O O O O O O O Si O O O Si O O O O O O O O Si O O O Si Si O Si Si Si O Si O Si O O O O O Hf O O O Hf O Hf O O O O O O O Hf O O O Hf Hf O O O O Hf O O O O O O Hf Hf O Hf O Hf O O Hf O O Hf Hf O O Hf O Hf O Hf O Hf O Hf O O Hf O Hf O O Hf O O O O O O O Hf Hf Sn Sn O Sn O O Ce O O O Ce O O O O Sn O O Sn Sn O O O O", "tags": "101011000000111100101101001100010011001110100001010111001011010010110110211222221212112212212221212111111112222111222112211211122212121221211211111111111111111111111111", "positions_angstrom": [[5.408, 9.052, 12.091], [6.463, 9.793, 5.049], [0.228, 5.984, 11.77], [7.145, 3.904, 5.43], [8.142, 6.218, 11.917], [9.303, 0.89, 8.808], [5.062, 9.721, 5.887], [4.737, 3.018, 5.973], [2.286, 0.317, 5.967], [1.471, 7.931, 7.236], [6.609, 5.971, 8.323], [3.157, 4.156, 7.703], [0.059, 8.749, 9.888], [9.4, 6.169, 10.905], [1.044, 8.536, 8.67], [5.549, 6.37, 12.335], [5.326, 6.929, 7.948], [5.747, 4.28, 6.165], [3.61, 7.593, 11.016], [3.699, 2.698, 7.163], [6.388, 9.813, 11.028], [6.661, 4.012, 11.827], [3.79, 0.089, 5.331], [6.71, 5.592, 11.505], [8.681, 3.822, 5.998], [6.807, 9.943, 8.317], [9.867, 10.196, 9.739], [1.056, 8.647, 11.192], [4.597, 8.189, 5.778], [6.177, 4.528, 7.716], [0.676, 4.201, 8.342], [4.304, 1.408, 9.911], [8.748, 3.639, 7.618], [8.982, 10.395, 5.11], [1.864, 6.301, 9.1], [6.578, 5.866, 9.916], [1.889, 9.407, 6.679], [8.011, 6.479, 7.602], [9.702, 2.279, 9.552], [7.679, 0.781, 8.688], [2.12, 4.723, 8.865], [4.516, 2.015, 8.382], [2.585, 5.576, 12.915], [9.978, 0.842, 7.326], [9.97, 1.032, 5.711], [5.452, 10.163, 7.427], [8.366, 7.775, 5.287], [2.488, 4.458, 10.462], [2.732, 6.909, 6.984], [9.476, 7.545, 10.031], [0.962, 0.732, 5.103], [1.446, 2.349, 12.396], [3.037, 0.391, 9.988], [0.166, 2.123, 13.398], [9.45, 2.54, 5.351], [2.49, 1.681, 6.841], [9.464, 0.652, 18.216], [7.912, 9.303, 5.628], [2.872, 6.486, 14.29], [6.607, 8.998, 9.614], [9.066, 6.73, 6.342], [8.44, 0.99, 16.926], [4.341, 6.862, 6.638], [4.889, 5.607, 5.734], [4.588, 7.681, 12.298], [9.337, 5.275, 5.66], [9.724, 3.765, 8.896], [3.612, 7.8, 13.615], [0.046, 7.358, 6.672], [4.14, 2.535, 11.05], [9.198, 4.875, 9.929], [7.828, 9.237, 7.262], [9.627, 9.431, 22.41], [1.347, 7.58, 18.262], [0.347, 4.597, 17.414], [0.24, 0.682, 22.131], [6.959, 7.681, 23.502], [5.808, 2.431, 23.941], [4.368, 2.429, 22.421], [2.999, 9.423, 23.883], [4.122, 9.419, 20.272], [0.555, 5.932, 23.947], [6.813, 3.916, 14.891], [5.808, 5.935, 23.941], [6.162, 9.054, 16.156], [9.564, 2.632, 20.292], [6.96, 4.182, 23.507], [2.998, 5.926, 23.895], [9.462, 9.344, 20.184], [0.241, 4.18, 22.134], [9.625, 2.432, 22.413], [2.855, 7.795, 19.748], [2.962, 0.68, 21.936], [5.488, 4.179, 22.125], [2.999, 2.422, 23.9], [4.18, 7.723, 18.244], [9.626, 5.932, 22.41], [4.03, 2.328, 20.399], [0.556, 2.429, 23.951], [8.377, 4.221, 18.505], [6.85, 2.092, 20.247], [6.723, 6.146, 20.091], [7.005, 7.381, 17.945], [3.049, 3.53, 12.299], [0.408, 6.475, 16.805], [3.675, 4.875, 17.748], [0.27, 9.463, 18.432], [5.489, 7.678, 22.115], [4.371, 5.928, 22.42], [2.965, 7.667, 21.935], [8.247, 2.435, 23.879], [8.096, 7.578, 19.726], [7.073, 0.882, 17.812], [1.54, 5.108, 19.843], [1.708, 7.677, 23.52], [1.706, 4.176, 23.527], [8.216, 4.181, 21.922], [8.929, 6.066, 16.062], [5.332, 6.02, 18.473], [8.215, 0.686, 21.922], [6.956, 0.682, 23.504], [1.284, 0.04, 17.13], [2.96, 0.75, 19.772], [8.247, 9.432, 23.871], [3.248, 4.073, 19.567], [1.893, 2.428, 19.002], [8.049, 0.628, 19.783], [2.963, 4.169, 21.942], [0.557, 9.429, 23.948], [4.372, 9.428, 22.413], [7.776, 9.997, 11.781], [1.708, 0.677, 23.522], [0.782, 2.472, 14.858], [0.244, 7.682, 22.126], [7.154, 3.994, 20.1], [5.808, 9.431, 23.934], [8.248, 5.935, 23.874], [9.446, 6.014, 20.228], [8.218, 7.679, 21.919], [6.98, 9.411, 19.721], [3.957, 6.065, 20.248], [5.486, 0.681, 22.119], [8.438, 10.182, 13.666], [4.683, 4.092, 15.711], [2.391, 10.239, 11.815], [7.909, 8.038, 16.162], [10.186, 0.565, 13.309], [10.328, 4.284, 19.399], [8.323, 8.284, 14.274], [4.244, 3.46, 13.836], [5.456, 9.61, 18.008], [3.472, 2.613, 16.29], [3.903, 0.484, 18.075], [5.655, 0.643, 10.45], [1.588, 2.096, 16.756], [3.966, 5.818, 15.226], [1.652, 9.614, 19.854], [7.126, 1.164, 13.834], [6.181, 4.978, 16.936], [8.03, 4.322, 16.504], [1.524, 6.733, 15.184], [9.401, 3.107, 13.068], [1.964, 6.541, 11.09], [7.441, 2.975, 13.28], [8.64, 10.31, 15.853], [9.499, 8.048, 17.542], [5.381, 4.144, 19.35], [8.777, 2.458, 16.331]]}, "structure_after_r2SCAN": {"cell_angstrom": [10.5, 10.5, 29.0], "elements": "O O O O O Si Si O Si Si Si O Si Si O O O Si O Si Si O O Si Si Si O O O O O Si O O O O O O O O Si O O O Si O O O O O O O O Si O O O Si Si O Si Si Si O Si O Si O O O O O Hf O O O Hf O Hf O O O O O O O Hf O O O Hf Hf O O O O Hf O O O O O O Hf Hf O Hf O Hf O O Hf O O Hf Hf O O Hf O Hf O Hf O Hf O Hf O O Hf O Hf O O Hf O O O O O O O Hf Hf Sn Sn O Sn O O Ce O O O Ce O O O O Sn O O Sn Sn O O O O", "tags": "101011000000111100101101001100010011001110100001010111001011010010110110211222221212112212212221212111111112222111222112211211122212121221211211111111111111111111111111", "positions_angstrom": [[5.51, 9.041, 12.102], [6.463, 9.793, 5.049], [0.224, 6.015, 11.786], [7.145, 3.904, 5.43], [8.137, 6.223, 11.927], [9.29, 0.903, 8.792], [5.062, 9.721, 5.887], [4.737, 3.018, 5.973], [2.286, 0.317, 5.967], [1.471, 7.931, 7.236], [6.609, 5.971, 8.323], [3.157, 4.156, 7.703], [0.015, 8.744, 9.863], [9.395, 6.17, 10.912], [1.068, 8.488, 8.705], [5.498, 6.33, 12.216], [5.326, 6.929, 7.948], [5.747, 4.28, 6.165], [3.474, 7.837, 11.201], [3.699, 2.698, 7.163], [6.484, 9.803, 11.023], [6.775, 3.973, 11.783], [3.79, 0.089, 5.331], [6.737, 5.555, 11.478], [8.681, 3.822, 5.998], [6.807, 9.943, 8.317], [9.862, 10.193, 9.697], [0.976, 8.657, 11.21], [4.597, 8.189, 5.778], [6.177, 4.528, 7.716], [0.676, 4.201, 8.342], [4.393, 1.384, 9.888], [8.748, 3.639, 7.618], [8.982, 10.395, 5.11], [2.002, 6.292, 9.14], [6.604, 5.854, 9.906], [1.889, 9.407, 6.679], [8.011, 6.479, 7.602], [9.707, 2.28, 9.553], [7.667, 0.791, 8.691], [2.126, 4.697, 8.866], [4.516, 2.015, 8.382], [2.655, 5.618, 12.888], [9.978, 0.842, 7.326], [9.97, 1.032, 5.711], [5.452, 10.163, 7.427], [8.366, 7.775, 5.287], [2.444, 4.402, 10.48], [2.732, 6.909, 6.984], [9.454, 7.536, 10.023], [0.962, 0.732, 5.103], [1.646, 2.251, 12.496], [3.15, 0.297, 9.93], [0.368, 2.046, 13.515], [9.45, 2.54, 5.351], [2.49, 1.681, 6.841], [9.673, 0.655, 18.12], [7.912, 9.303, 5.628], [2.926, 6.496, 14.295], [6.623, 8.985, 9.608], [9.066, 6.73, 6.342], [8.614, 0.996, 16.861], [4.341, 6.862, 6.638], [4.889, 5.607, 5.734], [4.661, 7.705, 12.346], [9.337, 5.275, 5.66], [9.72, 3.764, 8.893], [3.81, 7.774, 13.736], [0.046, 7.358, 6.672], [4.169, 2.51, 10.993], [9.217, 4.869, 9.948], [7.828, 9.237, 7.262], [9.914, 9.43, 22.329], [1.542, 7.581, 18.231], [0.559, 4.726, 17.33], [0.527, 0.681, 22.05], [7.245, 7.68, 23.42], [6.094, 2.43, 23.859], [4.655, 2.428, 22.34], [3.286, 9.422, 23.802], [4.372, 9.422, 20.162], [0.842, 5.931, 23.865], [7.041, 4.009, 14.747], [6.095, 5.934, 23.859], [6.291, 8.98, 16.057], [9.776, 2.688, 20.177], [7.246, 4.181, 23.425], [3.285, 5.925, 23.813], [9.692, 9.346, 20.108], [0.527, 4.179, 22.053], [9.911, 2.431, 22.332], [3.087, 7.798, 19.675], [3.249, 0.679, 21.854], [5.774, 4.178, 22.044], [3.286, 2.421, 23.818], [4.391, 7.694, 18.157], [9.913, 5.931, 22.328], [4.335, 2.306, 20.315], [0.842, 2.428, 23.869], [8.593, 4.235, 18.372], [7.109, 2.119, 20.188], [6.99, 6.115, 20.022], [7.215, 7.441, 17.915], [3.143, 3.513, 12.263], [0.54, 6.566, 16.736], [4.021, 4.732, 17.698], [0.49, 9.459, 18.361], [5.776, 7.677, 22.034], [4.657, 5.927, 22.339], [3.252, 7.666, 21.854], [8.533, 2.434, 23.797], [8.348, 7.619, 19.668], [7.264, 0.84, 17.781], [1.814, 5.071, 19.736], [1.994, 7.676, 23.439], [1.992, 4.176, 23.445], [8.502, 4.18, 21.84], [9.095, 6.119, 15.984], [5.631, 6.076, 18.428], [8.502, 0.685, 21.84], [7.243, 0.681, 23.423], [1.443, -0.148, 16.898], [3.206, 0.731, 19.746], [8.533, 9.431, 23.79], [3.516, 4.026, 19.581], [2.204, 2.386, 18.882], [8.271, 0.604, 19.716], [3.25, 4.168, 21.861], [0.843, 9.428, 23.866], [4.659, 9.427, 22.331], [7.892, 9.967, 11.73], [1.994, 0.676, 23.441], [1.016, 2.322, 14.971], [0.53, 7.681, 22.045], [7.475, 4.004, 20.024], [6.094, 9.43, 23.853], [8.534, 5.934, 23.792], [9.708, 5.998, 20.128], [8.504, 7.678, 21.838], [7.194, 9.404, 19.673], [4.225, 6.048, 20.146], [5.772, 0.68, 22.038], [8.567, 10.176, 13.618], [4.981, 4.112, 15.545], [2.509, 9.947, 11.612], [8.083, 8.06, 16.092], [10.335, 0.515, 13.318], [10.575, 4.306, 19.25], [8.463, 8.274, 14.192], [4.456, 3.59, 13.688], [5.657, 9.604, 17.911], [4.119, 2.462, 16.12], [3.952, 0.43, 17.935], [5.717, 0.632, 10.474], [2.252, 1.76, 16.654], [3.855, 5.699, 15.306], [1.884, 9.638, 19.768], [7.257, 1.18, 13.729], [6.404, 5.121, 16.778], [8.23, 4.368, 16.393], [1.566, 6.889, 15.068], [9.646, 3.09, 13.156], [1.976, 6.478, 11.11], [7.678, 2.974, 13.204], [8.746, 10.301, 15.788], [9.664, 8.079, 17.508], [5.657, 4.124, 19.16], [8.813, 2.461, 16.214]]}, "run_times": ["melt and quench of 2 cells with the learned potential PET-MAD, 64 runs (168 atoms): 2,030 to 7,468 s each on 4 vCPUs (AMD EPYC, Intel Xeon).", "r²SCAN relaxation, 128 runs (168 atoms): 374 to 7,427 s each on 16 vCPUs (AMD EPYC, Intel Xeon).", "HSE06 single point, 3 runs (168 atoms): 549 to 1,929 s each on 16 vCPUs (AMD EPYC, Intel Xeon)."]}